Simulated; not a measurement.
{"formula": "Ba3GeSe4", "space_group": "Pmn2_1", "property": "dielectric response", "method": {"name": "r²SCAN perturbation theory for the field, and r²SCAN+rVV10 finite displacements for the vibrations, at 0 K", "program": "dft", "known_error": "In our tests against measurements, in r²SCAN, electronic permittivities of main-group and closed-shell compounds were typically 4% too high (65 crystals)."}, "notes": ["The indices and the reflectance, at normal incidence, hold well below the gap and above the vibrations, and the polarisability is by Clausius and Mossotti's relation. A single permittivity is a mean over directions, and the single index and the reflectance follow from the mean electronic permittivity. The principal indices are listed lowest first, and the birefringence is their spread.", "Tensors have x along a and y in the plane of a and b, and a Born tensor is that of the atom at its site's listed position, with a row for each direction of the field. An element's sites are numbered in the structure's order.", "The listed frequencies are harmonic, at Γ and transverse, with each degenerate set given once, and a negative one is imaginary. Stability away from Γ wasn't calculated.", "The remaining notes are on the crystal's structure and ground state.", "The gap in r²SCAN+rVV10 is typically 20 to 30% too narrow, by our tests."], "structure": {"cell": {"a": 12.84, "b": 6.528, "c": 6.527}, "sites": [["Ba", "2a", 0, 0.2437, 0], ["Ba", "4b", 0.25, 0.2484, 0.4942], ["Ge", "2a", 0, 0.7837, 0.4587], ["Se", "2a", 0, 0.1672, 0.4966], ["Se", "2a", 0, 0.7482, 0.0749], ["Se", "4b", 0.244, 0.7489, 0.4927]], "relaxed_in": "r²SCAN+rVV10", "starting_structure": "a calculated one from the Alexandria database"}, "values": {"static_permittivity": null, "electronic_permittivity": 5.53, "ionic_permittivity": null, "refractive_index": 2.35, "principal_refractive_indices": [2.286, 2.296, 2.468], "birefringence": 0.182, "reflectance_below_the_gap": 0.163, "electronic_polarisability_Å3_per_formula_unit": 39.3, "static_permittivity_tensor": null, "electronic_permittivity_tensor": [[6.09, 0, 0], [0, 5.22, 0], [0, 0, 5.27]], "born_charges_e": [{"site": "Ba1", "mean": 2.66, "tensor": [[2.87, 0, 0], [0, 2.54, -0.04], [0, -0.07, 2.55]]}, {"site": "Ba2", "mean": 2.5, "tensor": [[2.28, 0.05, 0.1], [0.27, 2.61, 0.01], [0.41, 0.01, 2.61]]}, {"site": "Ge", "mean": 2.24, "tensor": [[3.25, 0, 0], [0, 1.68, 0.66], [0, 0.68, 1.8]]}, {"site": "Se1", "mean": -2.22, "tensor": [[-2.04, 0, 0], [0, -2.65, -0.23], [0, -0.4, -1.97]]}, {"site": "Se2", "mean": -2.25, "tensor": [[-2.05, 0, 0], [0, -1.95, -0.34], [0, -0.21, -2.75]]}, {"site": "Se3", "mean": -2.72, "tensor": [[-3.29, 0.06, -0.09], [0.16, -2.42, 0], [-0.31, -0.01, -2.43]]}], "infrared_active_frequencies_cm-1": [-50, 34, 35, 35, 48, 49, 50, 52, 69, 70, 71, 82, 83, 86, 89, 93, 96, 102, 120, 120, 123, 126, 126, 128, 131, 131, 131, 136, 138, 139, 145, 182, 185, 202, 204], "permittivity_that_each_adds": null, "other_optical_frequencies_cm-1": [-45, 30, 47, 60, 74, 102, 125, 130, 139, 154], "highest_polar_longitudinal_frequency_cm-1": 214}, "ground_state": {"method": "r²SCAN+rVV10", "program": "dft", "energy_above_hull_meV_per_atom": 90, "magnetic_order": "none"}, "notes_on_the_results": {"notes": ["The static permittivity is too unsure to count as a result. A vibration at Γ is imaginary, at 50i cm⁻¹, so in r²SCAN+rVV10 the crystal would distort, unless zero-point motion or heat holds it. The ions' response holds only at a minimum. Moving the atoms along the vibration at 50i cm⁻¹ would lower the space group to Pc. From the electrons and the real vibrations alone, the static permittivity would be 11.8 along a, 11.1 along b and 11.4 along c, with a mean of 11.5. That leaves out a polar vibration that came out imaginary or at zero, so a real crystal's value may be far higher for a field along that vibration's dipole.", "The lowest optical vibration's kinetic energy is 65% Ge and 35% Se, and the highest one's 59% Ge and 41% Se.", "By site, the lowest vibration's kinetic energy is 65% Ge and 34% Se3."]}, "run_times": {"this_property": ["r²SCAN+rVV10 finite-difference Γ-point phonons with their ground state (16 atoms, 36 k-points): 4.4 min on 16 vCPUs (Intel Xeon).", "r²SCAN DFPT permittivity and Born charges with their ground state (16 atoms, 36 k-points, further k-points of its own for the field's response): 1.7 min on 16 vCPUs (Intel Xeon).", "Together these used 99 vCPU-minutes."]}}